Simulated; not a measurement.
{"formula": "Sc6MnCu5", "space_group": "Immm", "property": "Bader charges", "method": {"name": "r²SCAN, with Bader's analysis of the density", "program": "our DFT code", "known_error": "In our tests on over 100 crystals, our DFT code's and VASP's mean charges of an element differed by 0.01 e in the median, and by about 0.3 e at most, in perchlorates, where our DFT code's match a calculation with all the electrons."}, "notes": ["A Bader charge is not an oxidation state: in a salt it's usually smaller, and in an alloy it also counts how the atoms share the space.", "Our own script averages the atoms' charges, and gives any maximum of the density on a bond between two like atoms of a non-metal or metalloid to those atoms.", "Electrons between the atoms, as in an electride, count as an atom's unless the density has a maximum there.", "The remaining notes are on the crystal's structure and ground state.", "r²SCAN can give a metal moments that are too large, or that the real one lacks, and can choose the wrong order."], "structure": {"cell": {"a": 4.596, "b": 6.515, "c": 13.94}, "sites": [["Sc", "4g", 0, 0.2608, 0], ["Sc", "8l", 0, 0.2468, 0.3285], ["Mn", "2b", 0, 0.5, 0.5], ["Cu", "2c", 0.5, 0.5, 0], ["Cu", "4i", 0, 0, 0.1527], ["Cu", "4j", 0.5, 0, 0.3367]], "relaxed_in": "r²SCAN", "starting_structure": "a calculated one from the Alexandria database"}, "values": {"mean_charges_e": {"Sc": 1.46, "Mn": -0.98, "Cu": -1.56}, "mean_basin_volumes_Å3": {"Sc": 11.8, "Mn": 22.6, "Cu": 23.0}}, "ground_state": {"method": "r²SCAN", "program": "our DFT code", "energy_above_hull_meV_per_atom": 37, "magnetic_order": "antiferromagnetic"}, "run_times": {"this_property": ["Our DFT code, r²SCAN single point with Bader charges (24 atoms, 216 k-points, spin-polarised): 67 s on 16 vCPUs (AMD EPYC)."]}}